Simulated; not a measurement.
{"formula": "AlF3", "space_group": "Pm-3m", "property": "infrared spectrum", "method": {"name": "r²SCAN, from the harmonic vibrations at Γ and the Born charges", "program": "dft", "known_error": "In our tests of r²SCAN on 200 measured infrared and Raman lines of 41 crystals, half of the frequencies were within 1.6% and nine in ten within 7%, soft ones worst, but no intensity was compared with a measurement."}, "notes": ["By symmetry, the optical modes are 2T1u, seen in infrared spectra alone; and T2u, seen in neither.", "The lines are at their harmonic, transverse frequencies. Stability away from Γ wasn't calculated. Intensities are areas, averaged over directions and for a mole of the formula as it's written. A relative one has the largest as 100, and is null where symmetry forbids the line. Only the main shares of the kinetic energy are given. A line with no motion named may still stretch bonds.", "The remaining notes are on the crystal's structure and ground state.", "A real form can lie above another if it is made at high pressure or temperature. DFT can also misrank two forms, as r²SCAN puts rutile above anatase, and hcp Co above bcc.", "The gap of a halide in r²SCAN is typically 25 to 35% too narrow, by our tests."], "values": {"infrared_active_lines": 2, "strongest_line_cm-1": 665, "its_intensity_km_per_mol": 872, "total_intensity_km_per_mol": 1501, "highest_polar_longitudinal_frequency_cm-1": 814, "lines": [{"frequency_cm-1": 229, "symmetry": "T2u", "relative_intensity": null, "raman_active": false, "kinetic_energy": "F 100%"}, {"frequency_cm-1": 334, "symmetry": "T1u", "relative_intensity": 72, "raman_active": false, "kinetic_energy": "F 55%, Al 45%"}, {"frequency_cm-1": 665, "symmetry": "T1u", "relative_intensity": 100, "raman_active": false, "kinetic_energy": "F 77%, Al 23%", "motion": "stretches Al–F"}]}, "structure": {"cell": {"a": 3.596}, "sites": [["Al", "1a", 0, 0, 0], ["F", "3d", 0.5, 0, 0]], "relaxed_in": "r²SCAN", "starting_structure": "a calculated one from the Materials Project"}, "ground_state": {"method": "r²SCAN", "program": "dft", "energy_above_hull_meV_per_atom": 10, "magnetic_order": "none"}, "notes_on_the_results": {"notes": ["The Born charges, as means over directions and each element's atoms, are 2.98 for Al and −0.99 for F. A flat surface's strongest phonon polariton, at which the permittivity is −1, lies at 759 cm⁻¹.", "The remaining notes are on the crystal's structure and ground state.", "The crystal's relaxation began in space group P321 with 12 atoms in the primitive cell, and ended within 0.03 Å of the higher symmetry of space group Pm-3m.", "The crystal lies 10 meV per atom above another structure of this formula, a measured one (COD 1000467) in space group R-3c."]}, "run_times": {"this_property": ["r²SCAN DFPT Γ-point phonons, permittivity and Born charges with their ground state (4 atoms, 256 k-points, 256-point k-mesh for the density and further k-points of its own for the field's response): 6 s on 4 vCPUs (AMD EPYC)."]}}